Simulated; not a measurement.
{"formula": "Mg2Ni", "space_group": "P6_222", "property": "electron–phonon coupling and superconductivity", "method": {"name": "Harmonic phonons and their coupling to the electrons by linear response in r²SCAN, without spin–orbit coupling, and then the isotropic Eliashberg equations, with an assumed μ* of 0.13, the conventional value (arXiv:cond-mat/9604124), which we take at the phonons' root mean square energy", "program": "dft", "known_error": "In our tests on 39 superconductors it gave 0.3 to 5.5 times the measured transition temperature, and typically 1.3 times, on 20 its λ was typically 1.5 times the value inferred from experiment, and a few metals that hardly superconduct, or don't, got transitions of up to 12 K."}, "notes": ["The mesh of phonons stands for a supercell 13 Å wide. The electrons' smearing of 0.4 eV, with which the phonons were calculated, can hide a weak charge-density wave. For the sums over the Fermi surface, the phonons and their coupling were interpolated onto a much denser mesh.", "A transition temperature of zero means that none was found down to 0.1 K."], "caution": "Some of these results are doubtful; see the notes after them.", "structure": {"cell": {"a": 5.152, "c": 13.095}, "sites": [["Mg", "6f", 0.5, 0, 0.1157], ["Mg", "6i", 0.1644, 0.3288, 0], ["Ni", "3b", 0, 0, 0.5], ["Ni", "3d", 0.5, 0, 0.5]], "relaxed_in": "r²SCAN", "starting_structure": "a measured one from the Crystallography Open Database"}, "values": {"electron_phonon_coupling_lambda": 0.27, "lambda_by_the_element_that_moves": {"Mg": 0.13, "Ni": 0.14}, "three_lowest_branches_share_of_lambda_percent": 16, "most_strongly_coupled_share_of_the_zone_that_gives_half_of_lambda_percent": 37, "superconducting_temperature_K": 0.0, "superconducting_temperature_at_other_mu_star_K": {"0.10": 0, "0.16": 0}, "superconducting_temperature_anisotropic_K": 0.0, "sommerfeld_coefficient_with_phonon_enhancement_mJ_per_K2_per_mol_of_formula_units": 4.2, "states_of_both_spins_at_fermi_level_per_eV_per_atom": 0.47, "plasma_energy_eV": 4.1, "root_mean_square_fermi_speed_1e6_m_per_s": 0.49, "coupling_weighted_logarithmic_mean_phonon_energy_meV": 15, "coupling_weighted_root_mean_square_phonon_energy_meV": 20, "lambda_times_mean_square_phonon_energy_meV2": 110, "phonon_energy_below_which_half_of_lambda_lies_meV": 15, "highest_phonon_energy_meV": 38}, "ground_state": {"method": "r²SCAN", "program": "dft", "energy_above_hull_meV_per_atom": 0, "magnetic_order": "none"}, "notes_on_the_results": {"notes": ["With an eighth of the points on the mesh for the Fermi surface, λ comes out within 1%. The full mesh's density of states is within 3% of the converged one. The phonons' own mesh wasn't refined. The phonons were calculated directly at none of the wavevectors that would double the primitive cell, so an instability there could be missed."]}, "run_times": {"this_property": ["r²SCAN single point (18 atoms, 50 k-points): 15 s on 4 vCPUs (Intel Xeon).", "r²SCAN single point (18 atoms, 400 k-points): 11 s on 16 vCPUs (AMD EPYC).", "r²SCAN relaxation (18 atoms, 147 k-points, 2 steps): 9 s on 16 vCPUs (AMD EPYC).", "r²SCAN DFPT electron–phonon coupling with its ground state, Boltzmann resistivity and Eliashberg equations (18 atoms, 243 k-points, 9-point q-mesh, 4,608-point fine k- and q-mesh): 44 min on 60 vCPUs (Intel Xeon).", "Together these used 44 vCPU-hours."]}}